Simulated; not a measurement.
{"title": "HF breaking the Ge–Ge back bond of (*Ge)₂(*SiF)GeF, on Si₀.₅Ge₀.₅(100)-(2×1), with one F on each dimer atom", "sort": "cleavage of a back bond", "process": "chemical etching, by neutral molecules or atoms in a vacuum, with no ions, light or solvent", "equation": "(*Ge)₂(*SiF)GeF + HF(g) → (*Ge)(*SiF)GeF₂ + *GeH", "notation": "A star marks an atom that is bound to the rest of the solid, a dot a dangling bond, and (g) one molecule or atom in the gas.", "surface": "Si₀.₅Ge₀.₅(100)-(2×1), with one F on each dimer atom. It was made from the H-ended face, with F in place of each H.", "molecules": ["HF, hydrogen fluoride"], "series": [{"series": "A molecule breaks one of a surface atom's bonds (the proton's relay: none; the surface: Si₀.₅Ge₀.₅(100)-(2×1), with one F on each dimer atom; the site: 1; the bond: to *Ge (a back bond); the atom's end groups: F; the atom's bonds to the solid: 3)", "what_changes": "the etchant", "here": "HF"}, {"series": "A molecule breaks one of a surface atom's bonds (the etchant: HF; the proton's relay: none; the surface: Si₀.₅Ge₀.₅(100)-(2×1), with one F on each dimer atom; the site: 1; the atom's end groups: F; the atom's bonds to the solid: 3; the kind of bond: one to the solid)", "what_changes": "the bond", "here": "to *Ge (a back bond)"}, {"series": "A molecule breaks one of a surface atom's bonds (the etchant: HF; the proton's relay: none; the atom's end groups: F; the atom's bonds to the solid: 3; the kind of bond: one to the solid)", "what_changes": "the surface and its site, and where an atom has unlike bonds the one that breaks", "here": "Si₀.₅Ge₀.₅(100)-(2×1), with one F on each dimer atom; site 1; (*Ge)₂(*SiF)GeF; bond to *Ge (a back bond)"}, {"series": "A molecule breaks one of a surface atom's bonds (the etchant: HF; the proton's relay: none; the surface: Si₀.₅Ge₀.₅(100)-(2×1), with one F on each dimer atom; the site: 1; the atom's end groups at first: F; the kind of bond: one to the solid; the earlier steps' gas: F₂)", "what_changes": "the number of earlier steps on that atom, and where an atom has unlike bonds the one that breaks", "here": "0, (*Ge)₂(*SiF)GeF, bond to *Ge (a back bond)"}, {"series": "A molecule breaks one of a surface atom's bonds (the etchant: HX; the proton's relay: none; the surface: Si₀.₅Ge₀.₅(100)-(2×1), with one X on each dimer atom; the site: atom 52, (*Ge)₂(*SiX)GeX; the bond: to *Ge (a back bond); the atom's end groups: X; the atom's bonds to the solid: 3)", "what_changes": "the halogen X", "here": "F"}], "method": {"slab": "The slab was cut from the bulk crystal, with 7 atomic layers and an H-capped back. The lowest 2 layers and their H are held. For this record DFT relaxed all but the 32 held atoms of the slab's 80 (Ge₂₈Si₂₈H₁₆F₈), in a periodic cell of 11.07 by 11.07 Å at 90° (1.22 nm²) that is 25 Å high.", "dft": "Plane-wave PAW DFT, with a cutoff of 570 eV (around which the plane waves fade out), a 2×2 mesh of k-points shifted from Γ by 0.5 and 0.5 of a step, Gaussian smearing of 0.01 eV and a dipole correction. Each gas is one molecule in a box, at the same cutoff. Structures were converged on r²SCAN+rVV10's own forces, to 0.03 eV/Å unless a doubt says otherwise, by our optimiser, in which a learned potential only chooses the next point. Each energy is then a single point with a search for lower electronic states, magnetic ones included. The values in HSE06-D3(BJ), rev-vdW-DF2, RPBE and ωB97M-V are such single points on r²SCAN+rVV10's structures, and not those methods' own minima or saddles. RPBE has no dispersion term, so can put a state that dispersion binds, as it does a large adsorbed molecule, far too high.", "search": "Paths were searched with the potential PET-MAD (PET-MAD-S 1.6, learned from r²SCAN without spin), with D3(BJ) added. From 2 choices of reacting atoms it relaxed 99 poses with the bonds half made, tried to climb from 5 of them to saddles, and drove the bonds from 10 other starts, and found 12 paths, repeats included. 4 of the lowest paths were then tried in DFT. The record gives one that runs downhill from the gas if there is one, and otherwise the lowest, preferring those without side reactions. Each saddle has a negative curvature in DFT, and was followed down on both sides. A lower path, or another reaction altogether, may exist. Any barrier between the gas and the path's start wasn't searched for in DFT. Beside those counts, a second search from 24 new starts, with another learned potential, offered DFT two further paths. The lowest product was also sought by a second search, from new starts.", "zero_point_terms": "They are harmonic, from the vibrations of 10 atoms at and around the reacting bonds, with all the others held.", "warnings": "The optimiser's points go through the program's interface for dynamics, which can warn of a trajectory's energy whenever the search jumps to an unrelated structure. A real change of electronic state at a given structure shows against its single point, and is then listed as a doubt."}, "known_errors": ["Where 17 saddles from the same search were set against experiments, mostly for small molecules on silicon and metals, r²SCAN+rVV10's energy from the gas was off by 0.38 eV on average (70% of their mean size), and too low in 16. Against seven measured activation energies of eliminations from silanes, halodisilanes and germanes in the gas, r²SCAN+rVV10 with zero-point terms was off by 0.18 eV on average (8%), and missed our mark on the changes between like reactions (0.28 eV off, or about 100% of their mean size). On those molecules ωB97M-V (7%) and CCSD(T) (5%) met our marks. The highest step of one atom's removal didn't predict the measured activation energies of eight whole etches of Si and SiO₂, and missed our mark. Three of those, all by halogens or their atoms, had a stage for which no path to a stable product was found, and the other five were off by 0.8 eV on average (about 80%).", "In a random 44 steps with a whole barrier, a harder search from another seed moved that by a mean 0.04 eV (3%), and lowered no highest saddle by over 0.05 eV, but in two it found only a barrier 0.3 or 0.5 eV (5 or 48%) higher. Of eight with a partial or stray path, it lowered one by 1.05 eV (75% of those barriers' mean). Of 11 with no barrier, it gave a saddle in one. ", "Energies are electronic ones, extrapolated to no smearing, with no zero-point, thermal or entropy terms and no spin–orbit coupling. They hold for this slab and coverage, and the slab's size wasn't varied for this case."], "doubts": ["The alloy is one random arrangement, with each layer half Ge and every dimer Si–Ge, whereas Ge gathers at a real face."], "reacting_bonds": {"mechanism_searched": "The reacting Ge atom gains F, and the Ge atom from which it parts gains H.", "site_and_mechanism": "directly", "bonds_to_form": ["Ge52–F81", "Ge45–H82"], "bonds_to_break": ["F81–H82", "Ge52–Ge45"]}, "outcome": "One saddle was found on the path.", "values": [{"quantity": "barrier", "definition": "The energy of the saddle less that of the path's start.", "eV": {"r²SCAN+rVV10": 1.69, "HSE06-D3(BJ)": 1.84, "rev-vdW-DF2": 1.61, "RPBE": 1.63, "ωB97M-V": 1.9}, "agreement": "The slab's 4 methods with dispersion span 0.29 eV, or 17% of r²SCAN+rVV10's value.", "zero_point_term_to_add_eV": {"r²SCAN+rVV10": -0.13}}, {"quantity": "saddle's energy from the gas", "definition": "The energy of the saddle less that of the reactants apart. It's negative where the saddle lies below the gas's level.", "eV": {"r²SCAN+rVV10": 1.11, "HSE06-D3(BJ)": 1.38, "rev-vdW-DF2": 1.11, "RPBE": 1.51, "ωB97M-V": 1.34}, "agreement": "The slab's 4 methods with dispersion agree on the sign, and span 0.27 eV, or 24% of r²SCAN+rVV10's value. RPBE, without dispersion, has the same sign as r²SCAN+rVV10.", "zero_point_term_to_add_eV": {"r²SCAN+rVV10": -0.05}}, {"quantity": "reverse barrier", "definition": "The energy of the saddle less that of the path's end.", "eV": {"r²SCAN+rVV10": 1.09, "HSE06-D3(BJ)": 1.08, "rev-vdW-DF2": 0.98, "RPBE": 1.01, "ωB97M-V": 1.24}, "agreement": "The slab's 4 methods with dispersion span 0.26 eV, or 24% of r²SCAN+rVV10's value.", "zero_point_term_to_add_eV": {"r²SCAN+rVV10": -0.05}}, {"quantity": "adsorption energy", "definition": "The energy of the path's start less that of the reactants apart. It's negative where the gas binds, before it reacts. Only places near the reacting sites were searched.", "eV": {"r²SCAN+rVV10": -0.58, "HSE06-D3(BJ)": -0.47, "rev-vdW-DF2": -0.49, "RPBE": -0.13, "ωB97M-V": -0.56}, "agreement": "The slab's 4 methods with dispersion agree on the sign, and span 0.11 eV, or 19% of r²SCAN+rVV10's value. RPBE, without dispersion, has the same sign as r²SCAN+rVV10.", "zero_point_term_to_add_eV": {"r²SCAN+rVV10": 0.07}}, {"quantity": "reaction energy", "definition": "The energy of the path's end less that of the reactants apart. It's negative where the step releases energy. The product is the minimum in which this path ends, and may not be the lowest.", "eV": {"r²SCAN+rVV10": 0.02, "HSE06-D3(BJ)": 0.3, "rev-vdW-DF2": 0.14, "RPBE": 0.49, "ωB97M-V": 0.1}, "agreement": "The slab's 4 methods with dispersion agree on the sign, and span 0.28 eV.", "zero_point_term_to_add_eV": {"r²SCAN+rVV10": 0.0}}], "rate_constants": {"about": "log₁₀ of rates in s⁻¹ over one saddle at one site, by harmonic transition-state theory. Each takes its method's energies, and r²SCAN+rVV10's quantum vibrations of the atoms that the zero-point terms cover, with those under 50 cm⁻¹ raised to that. The spread is that of the methods with dispersion. It isn't the whole error, since tunnelling, other paths, anharmonic motion and the other atoms' entropy are left out. None is given where a barrier is too low for the theory, or from a molecule that the method binds by under 3kT. They haven't been checked against measurements, and aren't rates of growth or etching.", "tables": [{"of": "From the gas over the saddle. It's for a free site and an ideal gas at 1 Torr, and holds while adsorbed molecules mostly desorb again. None is given where they would mostly fill the site.", "rates": [{"celsius": 25, "log10_per_second": {"r²SCAN+rVV10": -14.7, "HSE06-D3(BJ)": -19.2, "rev-vdW-DF2": -14.8, "RPBE": -21.5, "ωB97M-V": -18.6}, "spread_in_decades": 4.5}, {"celsius": 250, "log10_per_second": {"r²SCAN+rVV10": -7.2, "HSE06-D3(BJ)": -9.8, "rev-vdW-DF2": -7.2, "RPBE": -11.0, "ωB97M-V": -9.4}, "spread_in_decades": 2.6}, {"celsius": 600, "log10_per_second": {"r²SCAN+rVV10": -3.1, "HSE06-D3(BJ)": -4.6, "rev-vdW-DF2": -3.1, "RPBE": -5.4, "ωB97M-V": -4.4}, "spread_in_decades": 1.5}]}, {"of": "From the path's start over the saddle. The molecule can desorb instead, so this doesn't rank gases by how readily they react.", "rates": [{"celsius": 25, "log10_per_second": {"r²SCAN+rVV10": -13.9, "HSE06-D3(BJ)": -16.5, "rev-vdW-DF2": -12.6, "RPBE": null, "ωB97M-V": -17.5}, "spread_in_decades": 4.9}, {"celsius": 250, "log10_per_second": {"r²SCAN+rVV10": -2.6, "HSE06-D3(BJ)": -4.0, "rev-vdW-DF2": -1.8, "RPBE": null, "ωB97M-V": -4.6}, "spread_in_decades": 2.8}, {"celsius": 600, "log10_per_second": {"r²SCAN+rVV10": 3.5, "HSE06-D3(BJ)": 2.6, "rev-vdW-DF2": 4.0, "RPBE": null, "ωB97M-V": 2.3}, "spread_in_decades": 1.7}]}, {"of": "Backwards from the path's end over the saddle.", "rates": [{"celsius": 25, "log10_per_second": {"r²SCAN+rVV10": -4.8, "HSE06-D3(BJ)": -4.7, "rev-vdW-DF2": -3.0, "RPBE": -3.6, "ωB97M-V": -7.3}, "spread_in_decades": 4.3}, {"celsius": 250, "log10_per_second": {"r²SCAN+rVV10": 2.8, "HSE06-D3(BJ)": 2.9, "rev-vdW-DF2": 3.9, "RPBE": 3.5, "ωB97M-V": 1.4}, "spread_in_decades": 2.5}, {"celsius": 600, "log10_per_second": {"r²SCAN+rVV10": 6.9, "HSE06-D3(BJ)": 6.9, "rev-vdW-DF2": 7.5, "RPBE": 7.3, "ωB97M-V": 6.0}, "spread_in_decades": 1.5}]}]}, "notes": ["A separate search over sites and conformers found no product of this equation alone that lies more than 0.05 eV below this path's."], "states": {"about": "All of these are r²SCAN+rVV10's, unless a key names another method. An atom's number is its place in the cell, and a bonded neighbour is any atom within about 1.3 times the sum of the covalent radii, which at a saddle can be a mere contact. Energies count from the surface before the step, with any arriving gas far away. An imaginary wavenumber is from DFT's curvature along a direction that the optimiser's model gave, so its size is a lower limit. Stiff vibrations are the harmonic ones above 1300 cm⁻¹, of the atoms around the reacting bonds alone. Bader's charges are left out where their basins were doubtful, and on a slab with covalent bonds between like atoms, where their signs can mislead. Löwdin's are on another scale, and are too positive by the electrons that their orbitals miss, as their mean shows. A slab's gap and edges are those of the whole thin slab at its k-points, surface states and underside included, so they aren't the material's own. Those points omit Γ, so they can overstate even the slab's gap, and serve only to compare states. Where a molecule has no bound empty level, its LUMO is a state of its box. The dipole is the whole cell's, and is positive where its positive end is on top.", "in_order": [{"state": "the surface before the step", "is": "a minimum", "lengths_Å": {"Ge52–Ge45": 2.45}, "bonded_neighbours_Å": {"Ge45": "Si53 2.39, Si37 2.41, Si40 2.43, Ge52 2.45", "Ge52": "F76 1.74, Ge44 2.44, Ge45 2.45, Si49 2.47"}, "loewdin_charges_e": {"Ge45": -0.13, "Ge52": 0.58, "mean of all atoms": 0.04}, "gap_eV": {"r²SCAN+rVV10": 1.4, "HSE06-D3(BJ)": 1.82}, "band_edges_from_the_vacuum_eV": {"r²SCAN+rVV10": {"highest_filled": -7.02, "lowest_empty": -5.61}, "HSE06-D3(BJ)": {"highest_filled": -7.36, "lowest_empty": -5.54}}, "dipole_e_Å": -1.38}, {"state": "the arriving gas", "is": "a molecule of HF", "lengths_Å": {"F81–H82": 0.92}, "stiff_vibrations_per_cm": [4095], "bonded_neighbours_Å": {"F81": "H82 0.92", "H82": "F81 0.92"}, "loewdin_charges_e": {"F81": -0.46, "H82": 0.53, "mean of all atoms": 0.04}, "homo_lumo_gap_eV": {"r²SCAN+rVV10": 9.73, "HSE06-D3(BJ)": 10.74}}, {"state": "the path's start", "is": "a minimum", "energy_eV": -0.58, "lengths_Å": {"Ge52–F81": 3.69, "Ge45–H82": 3.89, "F81–H82": 0.94, "Ge52–Ge45": 2.44}, "stiff_vibrations_per_cm": [3593], "bonded_neighbours_Å": {"Ge45": "Si53 2.38, Si37 2.42, Si40 2.43, Ge52 2.44", "Ge52": "F76 1.74, Ge44 2.44, Ge45 2.44, Si49 2.47", "F81": "H82 0.94", "H82": "F81 0.94"}, "loewdin_charges_e": {"Ge45": -0.09, "Ge52": 0.58, "F81": -0.47, "H82": 0.49, "mean of all atoms": 0.04}, "gap_eV": {"r²SCAN+rVV10": 1.4, "HSE06-D3(BJ)": 1.82}, "dipole_e_Å": -1.27}, {"state": "the saddle", "is": "a saddle", "energy_eV": 1.11, "lengths_Å": {"Ge52–F81": 1.96, "Ge45–H82": 1.91, "F81–H82": 1.1, "Ge52–Ge45": 3.09}, "angles_deg": {"H82–F81–Ge52": 86, "Ge45–Ge52–F81": 68, "F81–H82–Ge45": 161, "Ge52–Ge45–H82": 44}, "imaginary_wavenumber_per_cm": 451, "stiff_vibrations_per_cm": [1446], "bonded_neighbours_Å": {"Ge45": "H82 1.91, Si53 2.38, Si37 2.41, Si40 2.42", "Ge52": "F76 1.76, F81 1.96, Ge44 2.44, Si49 2.45", "F81": "H82 1.10, Ge52 1.96", "H82": "F81 1.10, Ge45 1.91"}, "loewdin_charges_e": {"Ge45": -0.32, "Ge52": 0.83, "F81": -0.36, "H82": 0.33, "mean of all atoms": 0.04}, "gap_eV": {"r²SCAN+rVV10": 1.32, "HSE06-D3(BJ)": 1.73}, "dipole_e_Å": -1.33}, {"state": "the path's end", "is": "a minimum", "energy_eV": 0.02, "lengths_Å": {"Ge52–F81": 1.73, "Ge45–H82": 1.53, "F81–H82": 2.39, "Ge52–Ge45": 3.58}, "stiff_vibrations_per_cm": [2077], "bonded_neighbours_Å": {"Ge45": "H82 1.53, Si53 2.39, Si40 2.39, Si37 2.40", "Ge52": "F81 1.73, F76 1.76, Si49 2.45, Ge44 2.49", "F81": "Ge52 1.73", "H82": "Ge45 1.53"}, "loewdin_charges_e": {"Ge45": -0.02, "Ge52": 1.0, "F81": -0.45, "H82": -0.04, "mean of all atoms": 0.04}, "gap_eV": {"r²SCAN+rVV10": 1.51, "HSE06-D3(BJ)": 1.94}, "dipole_e_Å": -1.46}]}, "structures": {"about": "Positions in Å of the reacting groups and the atoms that hold them, with the vacuum along +z. The minima and saddles are r²SCAN+rVV10's. The slab is periodic in its plane, so two bonded atoms may be printed a cell apart.", "the path's start": "Si37 8.29 5.54 12.39; Si40 11.10 2.77 12.56; Ge44 6.85 1.41 13.96; Ge45 9.67 4.23 13.88; Si49 6.05 5.11 15.12; Ge52 7.77 3.34 15.13; Si53 10.54 6.04 15.16; F76 8.17 2.96 16.78; F81 11.32 2.91 16.06; H82 12.11 2.81 16.56", "the saddle": "Si37 8.28 5.47 12.45; Si40 11.11 2.81 12.55; Ge44 6.79 1.36 13.92; Ge45 9.65 4.14 13.93; Si49 5.88 5.28 15.14; Ge52 7.14 3.20 15.47; Si53 10.57 6.01 15.08; F76 6.19 2.64 16.84; F81 8.76 3.10 16.57; H82 9.30 3.41 15.67", "the path's end": "Si37 8.27 5.50 12.38; Si40 11.17 2.77 12.48; Ge44 6.80 1.41 14.05; Ge45 9.77 4.23 13.76; Si49 5.84 5.27 15.17; Ge52 7.00 3.20 15.77; Si53 10.56 6.01 15.15; F76 5.73 2.61 16.84; F81 8.33 3.28 16.86; H82 8.95 3.22 14.56"}, "run_times": ["r²SCAN+rVV10 relaxation, with the learned potential PET-MAD choosing the steps, 9 runs (80 to 82 atoms): 42 to 183 s each on 16 vCPUs (AMD EPYC, Intel Xeon).", "r²SCAN+rVV10 single point, with a search for lower electronic states, 12 runs (80 to 82 atoms): 64 to 309 s each on 16 vCPUs (AMD EPYC, Intel Xeon).", "search for the step's paths with the learned potential PET-MAD and D3(BJ) (82 atoms): 757 s on 16 vCPUs (AMD EPYC).", "starts for a second search with the learned potential PET-MAD and D3(BJ) (82 atoms): 420 s on 8 vCPUs (AMD EPYC).", "searches for saddles and their ends with a learned potential, and not DFT (82 atoms): 116 s on one shared H100.", "single points on a second search's paths with the learned potential PET-MAD and D3(BJ) (82 atoms): 55 s on 4 vCPUs (AMD EPYC).", "r²SCAN+rVV10 relaxation of a molecule in the DFT code, with the learned potential PET-MAD choosing the steps (2 atoms): 11 s on 8 vCPUs (AMD EPYC).", "r²SCAN+rVV10 single point of a molecule in the DFT code, with a search for lower electronic states (2 atoms): 17 s on 8 vCPUs (AMD EPYC).", "r²SCAN+rVV10 search for saddles and their ends in the DFT code, with the learned potential PET-MAD choosing the steps (82 atoms): 1,193 s on 16 vCPUs (Intel Xeon).", "search for the lowest product with the learned potential PET-MAD and D3(BJ) (82 atoms): 213 s on 16 vCPUs (AMD EPYC).", "first guesses at the step's saddles with the learned potential PET-MAD and D3(BJ) (82 atoms): 244 s on 16 vCPUs (AMD EPYC).", "relaxations with a learned potential, and not DFT (82 atoms): 35 s on one shared H100.", "checks of the proposed structures with the learned potential PET-MAD and D3(BJ) (82 atoms): 17 s on 8 vCPUs (AMD EPYC).", "rev-vdW-DF2 single point of a molecule in the DFT code, with a search for lower electronic states (2 atoms): 9 s on 8 vCPUs (AMD EPYC).", "RPBE single point of a molecule in the DFT code, with a search for lower electronic states (2 atoms): 6 s on 8 vCPUs (AMD EPYC).", "HSE06-D3(BJ) single point of a molecule in the DFT code, with a search for lower electronic states (2 atoms): 12 s on 8 vCPUs (AMD EPYC).", "ωB97M-V single point of a molecule in the DFT code, with a search for lower electronic states (2 atoms): 30 s on 8 vCPUs (AMD EPYC).", "rev-vdW-DF2 single point, with a search for lower electronic states (80 atoms): 61 s on 16 vCPUs (AMD EPYC).", "RPBE single point, with a search for lower electronic states (80 atoms): 67 s on 16 vCPUs (AMD EPYC).", "HSE06-D3(BJ) single point, with a search for lower electronic states (80 atoms): 24 s on one H200.", "ωB97M-V single point, with a search for lower electronic states (80 atoms): 57 s on one H200.", "rev-vdW-DF2 single points on 3 structures in the DFT code, with a search for lower electronic states (82 atoms): 296 s on 16 vCPUs (Intel Xeon).", "RPBE single points on 3 structures in the DFT code, with a search for lower electronic states (82 atoms): 222 s on 16 vCPUs (Intel Xeon).", "HSE06-D3(BJ) single points on 3 structures in the DFT code, with a search for lower electronic states (82 atoms): 72 s on one H200.", "ωB97M-V single points on 3 structures in the DFT code, with a search for lower electronic states (82 atoms): 152 s on one H200.", "r²SCAN+rVV10 force constants by finite differences in the DFT code, 4 runs (80 to 82 atoms): 650 to 985 s each on 16 vCPUs (AMD EPYC).", "r²SCAN+rVV10 force constants by finite differences in the DFT code (2 atoms): 25 s on 8 vCPUs (AMD EPYC)."]}